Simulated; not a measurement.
{"property": "adsorption energy beyond DFT", "adsorbate": "AlMe3", "adsorbate_name": "trimethylaluminium", "adsorbate_formula": "C3H9Al", "surface": "bare bixbyite Y₂O₃(111)", "series": ["Adsorption of the methylaluminium chlorides on bare bixbyite Y₂O₃(111), changing the number of Cl", "Adsorption of compounds of Al on bare bixbyite Y₂O₃(111), changing the ligands", "Adsorption of the compounds MMe3 on bare bixbyite Y₂O₃(111), changing the central atom M", "Adsorption of AlMe3 on bare oxides, changing the oxide", "Adsorption of AlMe3 on bixbyite Y₂O₃(111), changing how the surface is ended"], "definition": "The energy of the slab with one adsorbate, less those of the relaxed clean slab and the free adsorbate, so that a negative one means binding. It has no zero-point, thermal or spin–orbit term.", "slab": "The slab was cut from the bulk crystal, with 3 trilayers, of which the lowest is held. Its back is bare and relaxed. Its cell has 72 O and 48 Y, and one adsorbate on one side, which is 0.52 per nm².", "structures": "A value beyond DFT is from single points on r²SCAN+rVV10's lattice and structures, and not at its own minimum. The structure with the adsorbate is the lowest found in which it stays whole, from poses that learned potentials proposed. Its Al is bonded to 1 O of the surface; 2 of its C are each bonded to 1 Y of the surface.", "methods": {"RPA": "Exact exchange and the RPA's correlation on PBEsol's orbitals, with PAW, cutoffs of 570 eV for the orbitals and 200 eV for the response, and the DFT code's own corrections for that cutoff and for the mesh. It takes the whole slab, without spin, in a cell 22 Å high, with the Γ point, and the free adsorbate in a box. rSE adds renormalised single excitations.", "the functionals": "Plane-wave PAW DFT, with a dipole correction and Gaussian smearing of 0.01 eV, extrapolated to none. r²SCAN+rVV10 relaxed the slabs at a cutoff of 570 eV with the Γ point. rev-vdW-DF2, RPBE-D3, HSE06-D3 and ωB97M-V are self-consistent single points on those structures, at 510 eV (570 for ωB97M-V). D3 is the dftd3 library's, with zero damping for RPBE and Becke–Johnson damping for HSE06. The free adsorbate is in a box, at Γ, relaxed from a conformer that the learned potential OrbMol chose. The DFT code's cutoffs are the middle of a smooth edge, and its single points have its search for lower electronic states. The slab's runs have no spin, and that with the adsorbate was tested for a magnetic state."}, "known_errors": {"beyond DFT": "This sort of face and adsorbate is unchecked against measurements. Against 13 measured energies of small molecules on bare TiO₂, RPA+rSE erred by 0.23 eV (29%) on average, nearly all by binding too strongly, which missed our marks; RPA erred by 0.06 eV (8%) on average, which met our marks; r²SCAN+rVV10 erred by 0.14 eV (18%) in the same cases. rSE can overshoot in bonds to a metal with an empty d shell. In 76 adsorptions on covalent faces, mostly weak ones (with a median of 0.4 eV), correcting a cluster to CCSD(T) moved RPA+rSE by 0.03 eV (6%) on average, and the RPA alone lay 0.09 eV (17%) from the result. In tests of convergence alone, a finer mesh or a higher response cutoff moved the RPA by 0.01 eV (1%) on average.", "the functionals": "Against 25 measured energies of small molecules on bare MgO, TiO₂ and ZnO, r²SCAN+rVV10 passed our check. It missed them by 0.12 eV on average (20% of their mean), always binding too strongly, and changes between like cases by 0.08 eV (23%). The other methods' errors in the energies were 9% in rev-vdW-DF2, 17% in RPBE-D3, 24% in HSE06-D3 and 19% in ωB97M-V. None of those adsorbates had Al, so this case counts as unchecked. In 76 adsorptions of molecules on silicon and, less often, its oxide and nitride, mostly weak ones, the mean differences from our values corrected to CCSD(T) were 8% (0.05 eV) for r²SCAN+rVV10, 10% for rev-vdW-DF2, 12% for ωB97M-V, 15% for RPBE-D3 and 17% for HSE06-D3. In 70 random cases, two searches that were at least as thorough as this one differed by over 0.05 eV in five (by up to 1.2 eV, or about 50%), and in a sixth only one of them found a minimum with the molecule whole. So a lower structure is missed in a few per cent or more. In 25 cases, 1.3 to 2 times the area moved the energy by 0.02 eV on average (1%), and 0.19 at most. In 27 cases on nine crystalline faces, a slab half as thick again moved it by 0.01 eV on average (1%) and 0.08 at most, but on rutile TiO₂(110) the thickness moved it by up to 0.3 eV (12%)."}, "notes": ["The energies count from a single molecule, but its vapour can be largely dimers or larger clusters, from which it would bind less strongly."], "adsorption_energy_eV": {"RPA+rSE": -2.78, "RPA": -2.66, "r²SCAN+rVV10": -2.93, "rev-vdW-DF2": -2.55, "RPBE-D3": -2.46, "HSE06-D3": -3.09, "ωB97M-V": -2.95}, "agreement": "All the methods agree on the sign.", "parts_of_RPA+rSE_eV": {"without_correlation": -1.9, "RPA_correlation": -0.76, "single_excitations": -0.12}, "structure": {"about": "In Å, from the slab's nearest atom, with z along the outward normal.", "cell_ang": [[14.966, 0.0, 0.0], [-7.483, 12.961, 0.0], [0.0, 0.0, 29.0]], "adsorbate": ["Al -0.53 -0.18 1.71", "C -0.95 -2.17 1.93", "H -1.29 -2.25 2.97", "H -0.10 -2.86 1.88", "H -1.78 -2.60 1.35", "C -2.31 0.82 1.80", "H -3.21 0.40 1.31", "H -2.32 1.90 1.61", "H -2.55 0.75 2.87", "C 0.78 0.52 2.99", "H 0.44 0.48 4.03", "H 1.73 -0.03 2.94", "H 1.02 1.57 2.79"], "nearest_atoms_of_the_slab": ["O 0.00 0.00 0.00", "Y -0.21 -2.17 -0.70", "Y -1.90 0.96 -0.92", "O 1.75 -3.09 -0.18", "O -2.34 -1.26 -1.11", "O -3.73 2.16 -1.12", "O 1.66 3.33 0.30", "O 3.22 0.08 -0.03", "O -0.62 -4.24 -1.35", "Y -4.33 -2.29 -0.94", "Y 1.61 1.43 -0.75", "O -0.40 2.49 -1.46", "Y -5.89 1.49 -0.95", "Y 1.39 -5.27 -0.51", "Y -2.16 -5.75 -0.56", "O -3.66 -4.34 -1.49", "O -6.00 -0.74 -1.06", "Y -4.12 4.43 -0.74"]}, "run_times": ["the RPA on PBEsol's orbitals, in the DFT code, 2 runs (120 to 133 atoms): 113 to 130 s each on one H200.", "the RPA on PBEsol's orbitals, for the free adsorbate, in the DFT code (13 atoms): 27 s on one H100."]}